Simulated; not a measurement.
{"formula": "ZrO2", "space_group": "P2_1/c", "property": "the elastic constants, and the bulk, shear and Young's moduli", "method": {"name": "small strains, starting from the crystal as relaxed in vdW-DF3-opt2", "program": "VASP 6.6.1", "run_in": "vdW-DF3-opt2", "as_run": ["VASP strained the relaxed crystal, in vdW-DF3-opt2."], "by_quantity": ["bulk modulus: vdW-DF3-opt2, Hill's mean"], "in_general": "The cell is strained slightly along each independent direction, its atoms are relaxed, and the elastic constants are read from the stresses, in the ground state's own method and magnetic order. The moduli are Hill's means for a dense polycrystal at 0 K. They say how a perfect crystal gives at first, and nothing of when it yields or breaks. Our DFT code, VASP or ABINIT gives the forces and stresses, and our own scripts fit the constants to them. Outside our DFT code they also relax the atoms, and they correct VASP's stress for its cutoff."}, "notes": ["VASP strained the relaxed crystal, in vdW-DF3-opt2."], "structure": {"cell": {"a": 5.143, "b": 5.24, "c": 5.309, "beta": 99.32}, "sites": [["Zr", "4e", 0.223, 0.0422, 0.2905], ["O", "4e", 0.0524, 0.7417, 0.5196], ["O", "4e", 0.4271, 0.159, 0.6627]], "relaxed_in": "vdW-DF3-opt2", "starting_structure": "a measured one from the Crystallography Open Database"}, "values": {"bulk_modulus_in_GPa": 168, "shear_modulus_in_GPa": 89, "Young's_modulus_in_GPa": 228}, "notes_on_the_results": {"notes": ["Elastic constants in GPa (atoms relaxed under strains of about 1%, x along a and y in the plane of a and b): C₁₁ = 292, C₁₂ = 164, C₁₃ = 76.1, C₂₂ = 396, C₂₃ = 143, C₃₃ = 222, C₄₄ = 86.4, C₅₅ = 84.9, C₆₆ = 129, C₁₅ = 50.3, C₂₅ = −3.2, C₃₅ = 19.4, C₄₆ = −9.4.", "A polycrystal, by Hill's mean: bulk modulus 168 GPa, shear modulus 89.3 GPa, Young's modulus 228 GPa, Poisson's ratio 0.27."]}, "run_times": {"this_calculation": ["The learned potential PET-OMat, finite-difference Hessian to precondition DFT's relaxation, 9 runs (12 atoms): 12 to 16 s each on 4 vCPUs (AMD EPYC), summing to 2.2 min.", "VASP, vdW-DF3-opt2 relaxation in a fixed cell for the elastic constants, 9 runs (12 atoms, 126 k-points): from 3.0 min (3 steps) to 8.0 min (4 steps) on 16 vCPUs, summing to 54 min.", "Together these used 14 vCPU-hours."]}}